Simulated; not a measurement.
{"formula": "La3Sb2As", "space_group": "Immm", "property": "Mössbauer parameters", "of": {"nucleus": "121Sb"}, "method": {"name": "r²SCAN+rVV10", "program": "dft", "known_error": "In our tests its isomer shifts missed 16 measured ones by 0.5 mm/s on average, and its quadrupole couplings missed 83 measured ones of various elements, three of them Sb's, by 10% in the median."}, "notes": ["The parameters are for atoms at rest. Velocities are for the γ ray of 37.13 keV. The coupling is eQVzz, for the ground level's tabulated quadrupole moment Q of −543 mb (Stone, IAEA, INDC(NDS)-0833, 2021).", "The isomer shift is against InSb, from the density at the nucleus by a straight line that is fitted to the measured shifts of 16 sites. In our tests that line put InSb itself at +0.47 mm/s, and not at zero. How well it ranks similar crystals hasn't been tested.", "Spin–orbit coupling is left out, which can move the gradients at and beside Sb. In our tests it moved some heavy elements' by next to nothing, and Bi's in Bi₂Se₃ by over half."], "caution": "Some of these results are doubtful; see the notes after them.", "structure": {"cell": {"a": 4.518, "b": 6.43, "c": 13.629}, "sites": [["La", "2a", 0, 0, 0], ["La", "4i", 0, 0, 0.3426], ["Sb", "4j", 0.5, 0, 0.1693], ["As", "2d", 0.5, 0, 0.5]], "relaxed_in": "r²SCAN+rVV10", "starting_structure": "a calculated one from the Alexandria database"}, "values": {"sites": {"Sb": {"isomer_shift_mm_per_s": 1.02, "quadrupole_coupling_mm_per_s": 0.24, "Vzz_1e21_V_per_m2": -0.54, "asymmetry": 0.39, "Vzz_axis": "along b (towards a neighbouring La)"}}}, "ground_state": {"method": "r²SCAN+rVV10", "program": "dft", "energy_above_hull_meV_per_atom": 22, "magnetic_order": "none"}, "notes_on_the_results": {"notes": ["At Sb, a coarser mesh of k-points changes the quadrupole coupling by 0.02 mm/s.", "By Löwdin's projections, Sb's valence shell holds 1.54 s and 3.91 p electrons, of which the p orbital along the axis of Vzz holds 1.30 electrons, and the two across it 1.30 each on average. These counts move charge from anions to cations, so they compare only between sites with like neighbours, and to about 0.03 electron. In our tests an imbalance of under 0.2 electron followed the gradient poorly. In a few test crystals an s electron was worth about −19 mm/s of shift, and a p electron +1.", "The remaining notes are on the crystal's structure and ground state.", "Spin–orbit coupling takes the ground state's density of states at the Fermi level from 0.07 to 0.09 per eV per atom."]}, "run_times": {"this_property": ["r²SCAN+rVV10 single point with electric field gradients, 2 runs (6 atoms): 14 s (960 k-points) and 19 s (1,944 k-points) on 16 vCPUs (AMD EPYC).", "r²SCAN+rVV10 single point (6 atoms, 480 k-points): 37 s on 4 vCPUs (AMD EPYC).", "Together these used 11 vCPU-minutes."]}}